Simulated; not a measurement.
{"formula": "CaAg4Sb2", "space_group": "R-3m", "property": "surface energy and work function", "of": {"face": "(0 0 0 1)", "termination": "Ag, with Ag at 1.02 Å and Sb at 1.69 Å beneath it as cut"}, "method": {"name": "r²SCAN on a slab", "program": "dft", "known_error": "In our r²SCAN tests, work functions were 0.2 eV too low on average and up to 0.7 (37 faces of 16 crystals), and five elements' mean surface energies within 21% of measurement; compounds' are untested."}, "notes": ["The surface stress is rough: in our test on one face of a metal, it went from 0.8 to 1.9 N/m with the mesh and the thickness.", "The cut breaks 20.7 Ag–Ag (2.96 to 3.21 Å) and 10.4 Ag–Sb (2.84 Å) bonds per nm², for the two new faces together.", "The slab is bare and stoichiometric. A learned potential (PET-OMat) chose its cut and starting positions, from which r²SCAN relaxed it. A reconstruction may have been missed, and no other thickness was tried.", "The values leave out spin–orbit coupling."], "caution": "Some of these results are doubtful; see the notes after them.", "values": {"surface_energy_J_per_m2": 0.65, "work_function_eV": 3.57, "tensile_surface_stress_averaged_over_directions_N_per_m": -0.7, "outer_atoms_move_out_from_slab_middle_A": {"Ag": -0.43}}, "structure": {"cell": {"a": 4.72, "c": 24.356}, "sites": [["Ca", "3a", 0, 0, 0], ["Ag", "6c", 0, 0, 0.1429], ["Ag", "6c", 0, 0, 0.4342], ["Sb", "6c", 0, 0, 0.2596]], "relaxed_in": "r²SCAN", "starting_structure": "a guess, made by putting other elements into another crystal's structure, and relaxing or resizing it with learned potentials", "slab": {"atoms": 14, "thickness_A": 16.2, "surface_cell": {"a": 4.72, "b": 4.72, "gamma": 120.0}}}, "ground_state": {"method": "r²SCAN", "program": "dft", "energy_above_hull_meV_per_atom": 22, "magnetic_order": "none"}, "notes_on_the_results": {"notes": ["Another cut of this face, which the learned potential puts about as low or lower, wasn't calculated to the end or failed a check."]}, "run_times": {"this_property": ["The learned potential PET-OMat, first guess at the structure, which DFT may not use (7 atoms): 6 s on 4 vCPUs (AMD EPYC).", "The learned potential PET-OMat, screening and relaxations of candidate slabs, 3 runs (at most 112 atoms): from 36 s (1 face) to 5.2 min (14 faces) on 16 vCPUs (AMD EPYC), summing to 6.8 min.", "r²SCAN relaxation in a fixed cell, 6 runs (cell with vacuum): from 11 s (14 atoms, 64 k-points, 5 steps) to 4.2 min (56 atoms, 20 k-points, 8 steps) on 16 vCPUs, summing to 11 min.", "r²SCAN single point, 7 runs: from 44 s (14 atoms, 714 k-points) to 3.2 min (56 atoms, 42 k-points, cell with vacuum) on 16 vCPUs, summing to 11 min.", "r²SCAN single point, 4 runs: from 41 s (14 atoms, 144 k-points, cell with vacuum) to 2.4 min (7 atoms, 1,440 k-points) on 4 vCPUs (Intel Xeon), summing to 6.5 min.", "Together these used 8.2 vCPU-hours.", "These runs were for 6 cuts of its faces together."]}}